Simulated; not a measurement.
{"formula": "K2LiGaF6", "space_group": "Fm-3m", "property": "point defect", "of": {"defect": "Li vacancy"}, "method": {"name": "HSE06 supercell at one k-point, with the atoms held where r²SCAN left them after a search in PBEsol, and corrected for its size", "program": "VASP 6.6.1, with our DFT code for the band gap and the permittivities, and pydefect 0.10.1 for the correction", "known_error": "This sort of defect wasn't checked systematically, but donors' levels deeper than 0.1 eV were 0.3 eV from measured ones on average, and anion vacancies' 0.5 eV; it binds localised holes less deeply than our study in r²SCAN, by up to 2 eV in the widest gaps."}, "notes": ["Charges from +1 to −1 were calculated, in a supercell of 60 atoms whose images lie 9.7 Å apart. There, at one mean-value k-point, away from Γ, VASP relaxed seven defect structures with PBEsol, and then, with r²SCAN, the best at each charge that the defect held. A relaxation stops, often at its first step in the second functional, once it is predicted to gain under 4 meV more in the first or 8 meV in the second, and that gain is counted. One that runs out of steps may have up to 50 meV left. The size correction (after Kumagai and Oba) uses a static permittivity of 7.3.", "The remaining notes are on the crystal's structure and ground state.", "The gap of a halide in r²SCAN is typically 25 to 35% too narrow, by our tests."], "caution": "Some of these results are doubtful; see the notes after them.", "structure": {"cell": {"a": 7.926}, "sites": [["K", "8c", 0.25, 0.25, 0.25], ["Li", "4a", 0, 0, 0], ["Ga", "4b", 0.5, 0.5, 0.5], ["F", "24e", 0.2604, 0, 0]], "relaxed_in": "r²SCAN", "starting_structure": "a calculated one from the Materials Project"}, "values": {"host_band_gap_eV": 9.03, "stable_charges": [0, -1], "further_charges_may_be_stable": true, "transition_levels": [{"charges": "0/-1", "above_valence_band_eV": 0.88, "below_conduction_band_eV": 8.15}]}, "ground_state": {"method": "r²SCAN", "program": "our DFT code", "energy_above_hull_meV_per_atom": 0, "magnetic_order": "none"}, "notes_on_the_results": {"notes": ["VASP then ran HSE06 on two of the defect's structures and on the perfect cell, with the atoms held. Those are the states that were stable in r²SCAN or might become so, and the hybrid hasn't tested any other charge. The valence-band top is the perfect cell's highest level, moved by r²SCAN's step from its k-point to the true top, and the gap of 9.0 eV is HSE06's by our DFT code.", "As the Fermi level rises through the gap, the defect's charge goes from 0 to −1. (0/−1) lies 0.88 eV above the valence-band top and 8.15 eV below the conduction-band bottom. No positive state was found to be stable in the gap (but no starting structure put a second hole into the first one's distortion).", "Counting from the valence-band top, the study from r²SCAN's energies, in the same gap, has (0/−1) at 2.44 eV. That study's energy at a charge of 0 isn't plain r²SCAN's, whose self-interaction tends to spread a carrier. The trapped hole's energy is taken from its orbital, as calculated in the same structure without that carrier.", "At a charge of −1, its 6 nearest F (at first 2.06 Å away) move about 0.1 Å outwards. At a charge of 0, with one unpaired electron and 96% of the atoms' spin on two F, its 6 nearest F (at first 2.06 Å away) move about 0.15 Å outwards.", "With self-interaction taken out, the study in r²SCAN traps a hole 2.44 eV from the valence-band top, at a charge of 0. Methods can differ by half an eV or more on such a carrier, even on one structure.", "The study in r²SCAN has these doubts, which the hybrid hasn't tested. With the Fermi level at the valence-band top, Ga on Li's site and a distant vacancy of Ga together cost 1.2 eV less, so there this vacancy may turn into such a pair.", "HSE06 often makes so wide a gap too narrow, by a few tenths of an eV or, in the widest, by over 2 eV, so levels may lie further from one edge or both than is given, and one just inside the true gap may be missed."]}, "run_times": {"this_property": ["Our DFT code, r²SCAN single point (10 atoms, 4×4×4 k-mesh): 4 s on 4 vCPUs (Intel Xeon 6975P-C).", "Our DFT code, HSE06 single point (10 atoms, 4×4×4 k-mesh): 14 s on 16 vCPUs (Intel Xeon).", "Our DFT code, r²SCAN single point with band energies (10 atoms, 5×5×5 k-mesh, bands at 4 k-points): 8 s on 4 vCPUs (Intel Xeon).", "Our DFT code, r²SCAN DFPT Γ-point phonons, permittivity and Born charges with their ground state (10 atoms, 4×4×4 k-mesh, further k-points of its own for the field's response): 56 s on 4 vCPUs (Intel Xeon).", "pydefect, finite-size charge corrections, 13 runs: 2 to 3 s each on 4 vCPUs, summing to 32 s.", "Its runs, timed or not, include those on the perfect crystal, and the semilocal search for the defect's structures."]}}